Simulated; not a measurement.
{"formula": "MnPtF6", "space_group": "R-3", "property": "surface energy and band edges", "of": {"face": "(0 0 0 1)", "termination": "half a plane of Mn, with 3 F at 1.22 Å beneath it as cut"}, "method": {"name": "r²SCAN+U (U = 1.7 eV on Mn) on a slab, with HSE06 for the band edges that are marked so", "program": "dft", "known_error": "Magnets with a gap are untested, and on ten faces of other crystals ionisation energies were on average 0.8 eV too low in r²SCAN and 0.4 eV off in HSE06, and up to 1.7 and 1.1 too low. No slab in those tests had a U."}, "notes": ["The slab was started in the crystal's magnetic order, and no other was tried at the face.", "The band edges are the crystal's own, and leave out the face's states in the gap.", "The moments are sizes, for each element's outermost atoms, however deep those lie. Each is within a sphere whose radius is about 0.4 of its atom's shortest bond, so a change in that bond at the face changes the value by that alone.", "The cut leaves half of one plane on each side, and a face that ends in a whole plane can have very different values.", "The cut breaks 13.4 Mn–F (2.09 Å) bonds per nm², for the two new faces together.", "With a U, the d or f electrons at a face may have several states, and no other was sought.", "The slab is bare and stoichiometric. A learned potential (PET-OMat) chose its cut and starting positions, from which r²SCAN+U relaxed it, with its middle held. A reconstruction may have been missed.", "The values leave out spin–orbit coupling.", "The remaining notes are on the crystal's structure and ground state.", "In our tests on five chlorides and bromides, the gap in r²SCAN with a U was up to 1.5 eV too narrow. We have tested no fluoride, whose gap may be several eV too narrow.", "r²SCAN+U can choose the wrong magnetic order, or give one to a crystal that really has none."], "caution": "Some of these results are doubtful; see the notes after them.", "structure": {"cell": {"a": 5.083, "c": 14.201}, "sites": [["Mn", "3a", 0, 0, 0], ["Pt", "3b", 0, 0, 0.5], ["F", "18f", 0.0152, 0.3641, 0.2472]], "relaxed_in": "r²SCAN+U (U = 1.7 eV on Mn)", "starting_structure": "a measured one from the Crystallography Open Database", "slab": {"atoms": 80, "thickness_A": 23.7, "surface_cell": {"a": 5.08, "b": 8.8, "gamma": 90.0}}}, "values": {"surface_energy_J_per_m2": 0.78, "ionisation_energy_eV": 8.63, "electron_affinity_eV": 6.35, "ionisation_energy_hse06_eV": 9.45, "electron_affinity_hse06_eV": 5.97, "gap_at_face_eV": 1.84, "filled_surface_states_above_valence_top_eV": 0.43, "tensile_surface_stress_averaged_over_directions_N_per_m": -1.0, "outer_atoms_move_out_from_slab_middle_A": {"Mn": -1.87}, "moment_within_spheres_of_topmost_atoms_μB": {"Mn": 4.15}, "their_moment_within_spheres_in_the_crystal_μB": {"Mn": 4.2}}, "ground_state": {"method": "r²SCAN+U", "program": "dft", "energy_above_hull_meV_per_atom": 0, "magnetic_order": "antiferromagnetic"}, "notes_on_the_results": {"notes": ["Relaxing forms new Mn–F bonds of 2.18 Å in place of severed ones.", "It moves Mn atoms by up to 1.9 Å, so the values are of a face that has rearranged, and may no longer end as it was cut."]}, "run_times": {"this_property": ["The learned potential PET-OMat, first guess at the structure, which DFT may not use (16 atoms): 11 s on 4 vCPUs (AMD EPYC).", "The learned potential PET-OMat, screening and relaxations of candidate slabs, 4 runs: from 2.7 min (at most 96 atoms, 1 face) to 9.7 min (at most 96 atoms, 11 faces) on 16 vCPUs (AMD EPYC), summing to 19 min.", "r²SCAN+U relaxation in a fixed cell, 6 runs (spin-polarised, cell with vacuum): from 44 s (48 atoms, 6 k-points, 6 steps) to 2.4 min (96 atoms, 8 k-points, 7 steps) on 16 vCPUs (AMD EPYC), summing to 9.0 min.", "r²SCAN+U single point, 12 runs (spin-polarised): from 10 s (16 atoms, 56 k-points) to 2.0 min (80 atoms, 8 k-points, cell with vacuum) on 16 vCPUs (AMD EPYC), summing to 9.1 min.", "r²SCAN+U single point with band energies, 3 runs (spin-polarised, cell with vacuum): from 2.0 min (80 atoms, 8 k-points, bands at 22 k-points) to 4.0 min (80 atoms, 12 k-points, bands at 29 k-points) on 16 vCPUs (AMD EPYC), summing to 9.4 min.", "r²SCAN+U single point with band energies (16 atoms, 32 k-points, bands at 1 k-point, spin-polarised): 15 s on 4 vCPUs (AMD EPYC).", "HSE06 single point with band energies (16 atoms, 32 k-points, bands at 6 k-points, spin-polarised): 56 s on 16 vCPUs (AMD EPYC).", "HSE06 single point, 3 runs (6 k-points, spin-polarised, cell with vacuum): from 2.9 min (48 atoms) to 4.3 min (64 atoms) on 16 vCPUs (AMD EPYC), summing to 11 min.", "Together these used 15 vCPU-hours.", "These runs were for 3 cuts of its faces together."]}}